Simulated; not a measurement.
{"formula": "Sr2AgO2Cl", "space_group": "R-3m", "property": "band gap", "method": {"name": "HSE06, without phonons or spin–orbit coupling, but for the values that name the coupling", "program": "dft", "known_error": "In our tests on crystals other than halides to which it gave 4 to 6 eV, HSE06 missed 14 measured band gaps by 0.4 eV on average, nearly always too narrow, and 28 edges of absorption by as much, either way."}, "notes": ["HSE06's band edges were sought on its k-mesh, at points where the ground state's bands lie at or near their edges, and where its own levels pointed to a narrower gap. So a place that symmetry doesn't fix is usually taken from those bands, and is only rough.", "Coordinates of k are in the reciprocal axes of the conventional cell."], "structure": {"cell": {"a": 3.98, "c": 29.077}, "sites": [["Ag", "3a", 0, 0, 0], ["Sr", "6c", 0, 0, 0.2401], ["O", "6c", 0, 0, 0.07], ["Cl", "3b", 0, 0, 0.5]], "relaxed_in": "r²SCAN", "starting_structure": "a calculated one, made by putting other elements into a structure from the Materials Project or the Crystallography Open Database and relaxing it with the learned potential PET-OMat"}, "values": {"band_gap_eV": 4.21, "gap_type": "indirect", "valence_top_at": "near k = (0.29, 0.29, 0)", "conduction_bottom_at": "Γ", "least_direct_gap_eV": 4.41, "least_direct_gap_at": "zone-boundary point k = (0.5, 0, 0.5)", "band_gap_with_spin_orbit_eV": 4.17}, "ground_state": {"method": "r²SCAN", "program": "dft", "energy_above_hull_meV_per_atom": 0, "band_gap_eV": 3.28, "magnetic_order": "none"}, "notes_on_the_results": {"notes": ["The gap with spin–orbit coupling is HSE06's, less the 0.04 eV that the coupling takes from the gap in r²SCAN on this structure."]}, "run_times": {"this_property": ["HSE06 single point with band energies (6 atoms, 49 k-points, bands at 5 k-points): 12 s on 16 vCPUs (Intel Xeon Platinum 8488C).", "r²SCAN+SOC single point with band energies (6 atoms, 100 k-points, with a search for the band edges over many further k-points): 6 s on 16 vCPUs (Intel Xeon).", "Together these used 4.8 vCPU-minutes.", "Of these, the runs added for a study of the band edges with spin–orbit coupling (methods run: r²SCAN+SOC) used 96 vCPU-seconds.", "A calculation may also rest on runs that weren't added for it."]}}